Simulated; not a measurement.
{"formula": "BaIn2O4", "space_group": "P2_1/c", "property": "cell", "units": {"volume": "Å³ per atom", "a": "Å", "b": "Å", "c": "Å", "β": "degrees"}, "notes": ["A calculated cell leaves out zero-point and thermal expansion, unless its method names them.", "The starting structure is a calculated one from the Materials Project, with 56 atoms in the primitive cell.", "A method without structure_from relaxed the crystal itself. Its time sums all of its runs on this crystal, with any search of magnetic orders. A method with structure_from starts from that ground state, whose runs its time leaves out, and so does one with relaxed_again_from, which then relaxes the crystal by its own method. Runs on elements and free atoms, which many crystals share, are mostly left out too. Machines differ, so like runs' times can differ severalfold. K-points are counted before symmetry."], "calculated": {"the local density approximation": [{"method": "LDA", "program": "our DFT code", "values": {"volume": 14.22, "a": 10.285, "b": 5.775, "c": 14.255, "β": 109.82}, "vCPU_hours": 0.6, "longest_run": "Our DFT code, LDA relaxation (56 atoms, 12 k-points, 6 steps): 37 s on 16 vCPUs (AMD EPYC)"}], "GGAs": [{"method": "AM05", "program": "VASP 6.6.1", "values": {"volume": 14.76, "a": 10.425, "b": 5.842, "c": 14.452, "β": 110.04}}, {"method": "BLYP", "program": "our DFT code", "values": {"volume": 15.97, "a": 10.693, "b": 5.992, "c": 14.884, "β": 110.35}, "vCPU_hours": 0.64, "longest_run": "Our DFT code, BLYP single point (56 atoms, 50 k-points): 50 s on 16 vCPUs (Intel Xeon)"}, {"method": "PBE", "program": "VASP 6.6.1", "values": {"volume": 15.33, "a": 10.553, "b": 5.914, "c": 14.646, "β": 110.09}}, {"method": "PBE", "program": "our DFT code", "values": {"volume": 15.33, "a": 10.554, "b": 5.915, "c": 14.651, "β": 110.12}, "vCPU_hours": 0.58, "longest_run": "Our DFT code, PBE relaxation (56 atoms, 12 k-points, 7 steps): 40 s on 16 vCPUs (Intel Xeon)"}, {"method": "PBEsol", "program": "our DFT code", "values": {"volume": 14.68, "a": 10.401, "b": 5.834, "c": 14.413, "β": 109.92}, "vCPU_hours": 0.71, "longest_run": "Our DFT code, PBEsol single point with band energies (56 atoms, 12 k-points, bands at 47 k-points): 53 s on 16 vCPUs (Intel Xeon)"}, {"method": "PBEsol", "program": "VASP 6.6.1", "values": {"volume": 14.68, "a": 10.395, "b": 5.833, "c": 14.416, "β": 109.89}}, {"method": "revPBE", "program": "our DFT code", "values": {"volume": 15.71, "a": 10.644, "b": 5.958, "c": 14.792, "β": 110.34}, "vCPU_hours": 0.57, "longest_run": "Our DFT code, revPBE relaxation (56 atoms, 12 k-points, 7 steps): 39 s on 16 vCPUs (AMD EPYC)"}, {"method": "RPBE", "program": "our DFT code", "values": {"volume": 15.85, "a": 10.677, "b": 5.975, "c": 14.848, "β": 110.42}, "vCPU_hours": 0.75, "longest_run": "Our DFT code, RPBE single point (56 atoms, 50 k-points): 42 s on 16 vCPUs (AMD EPYC)"}], "GGAs with dispersion forces": [{"method": "BEEF-vdW", "program": "VASP 6.6.1", "values": {"volume": 15.53, "a": 10.588, "b": 5.941, "c": 14.712, "β": 110.02}}, {"method": "optB86b-vdW", "program": "VASP 6.6.1", "values": {"volume": 14.92, "a": 10.436, "b": 5.868, "c": 14.502, "β": 109.85}}, {"method": "optB88-vdW", "program": "VASP 6.6.1", "values": {"volume": 15.1, "a": 10.477, "b": 5.892, "c": 14.566, "β": 109.86}}, {"method": "PBE+D3", "program": "our DFT code", "values": {"volume": 15.01, "a": 10.463, "b": 5.878, "c": 14.527, "β": 109.86}, "vCPU_hours": 0.7, "longest_run": "Our DFT code, PBE+D3 relaxation (56 atoms, 12 k-points, 6 steps): 49 s on 16 vCPUs (Intel Xeon)"}, {"method": "rev-vdW-DF2", "program": "VASP 6.6.1", "values": {"volume": 14.97, "a": 10.45, "b": 5.875, "c": 14.517, "β": 109.86}}, {"method": "revPBE+D3", "program": "our DFT code", "values": {"volume": 15.06, "a": 10.47, "b": 5.887, "c": 14.548, "β": 109.82}, "vCPU_hours": 0.84, "longest_run": "Our DFT code, revPBE+D3 single point with band energies (56 atoms, 12 k-points, bands at 40 k-points): 73 s on 16 vCPUs (AMD EPYC)"}, {"method": "rVV10", "program": "VASP 6.6.1", "values": {"volume": 15.44, "a": 10.551, "b": 5.936, "c": 14.667, "β": 109.76}}, {"method": "vdW-DF-cx", "program": "VASP 6.6.1", "values": {"volume": 14.75, "a": 10.4, "b": 5.846, "c": 14.443, "β": 109.84}}, {"method": "vdW-DF2", "program": "VASP 6.6.1", "values": {"volume": 16.2, "a": 10.719, "b": 6.027, "c": 14.935, "β": 109.93}}, {"method": "vdW-DF3-opt2", "program": "VASP 6.6.1", "values": {"volume": 14.9, "a": 10.432, "b": 5.866, "c": 14.495, "β": 109.84}}], "meta-GGAs": [{"method": "LAK", "program": "VASP 6.6.1", "values": {"volume": 15.26, "a": 10.53, "b": 5.905, "c": 14.628, "β": 110}}, {"method": "MS2", "program": "VASP 6.6.1", "values": {"volume": 14.77, "a": 10.411, "b": 5.847, "c": 14.464, "β": 110.04}}, {"method": "revTPSS", "program": "VASP 6.6.1", "values": {"volume": 14.88, "a": 10.446, "b": 5.861, "c": 14.485, "β": 109.97}}, {"method": "r²SCAN", "program": "our DFT code", "values": {"volume": 14.8, "a": 10.424, "b": 5.847, "c": 14.478, "β": 110.06}, "vCPU_hours": 0.53, "longest_run": "Our DFT code, r²SCAN single point (56 atoms, 12 k-points, spin-polarised): 1.8 min on 4 vCPUs (Intel Xeon Platinum 8375C)"}, {"method": "r²SCAN", "program": "VASP 6.6.1", "values": {"volume": 14.81, "a": 10.427, "b": 5.849, "c": 14.484, "β": 110.07}}, {"method": "r²SCAN", "program": "ABINIT 10.8.3", "values": {"volume": 14.87, "a": 10.434, "b": 5.856, "c": 14.518, "β": 110.16}}, {"method": "r²SCAN+D3", "program": "our DFT code", "values": {"volume": 14.66, "a": 10.386, "b": 5.831, "c": 14.424, "β": 109.97}, "vCPU_hours": 0.76, "longest_run": "Our DFT code, r²SCAN+D3 relaxation (56 atoms, 12 k-points, 5 steps): 43 s on 16 vCPUs (Intel Xeon)"}, {"method": "r²SCAN+D4", "program": "our DFT code", "values": {"volume": 14.7, "a": 10.397, "b": 5.835, "c": 14.439, "β": 110.01}, "vCPU_hours": 0.91, "longest_run": "Our DFT code, r²SCAN+D4 single point with band energies (56 atoms, 12 k-points, bands at 47 k-points): 72 s on 16 vCPUs (Intel Xeon)"}, {"method": "r²SCAN+rVV10", "program": "our DFT code", "values": {"volume": 14.63, "a": 10.377, "b": 5.828, "c": 14.414, "β": 109.94}, "vCPU_hours": 0.87, "longest_run": "Our DFT code, r²SCAN+rVV10 single point (56 atoms, 48 k-points): 66 s on 16 vCPUs (Intel Xeon)"}, {"method": "SCAN", "program": "VASP 6.6.1", "values": {"volume": 14.73, "a": 10.404, "b": 5.839, "c": 14.456, "β": 110.06}}], "hybrid functionals": [{"method": "B3LYP", "program": "our DFT code", "values": {"volume": 15.29, "a": 10.545, "b": 5.905, "c": 14.677, "β": 110.44}, "vCPU_hours": 2.4, "longest_run": "Our DFT code, B3LYP relaxation (56 atoms, 8 k-points, 6 steps): 2.3 min on 32 vCPUs (AMD EPYC)"}, {"method": "HSE06", "program": "our DFT code", "values": {"volume": 14.75, "a": 10.426, "b": 5.837, "c": 14.473, "β": 110.29}, "vCPU_hours": 2.0, "longest_run": "Our DFT code, r²SCAN single point with band energies (56 atoms, 12 k-points, bands at 47 k-points): 2.4 min on 4 vCPUs (Intel Xeon 6975P-C)"}, {"method": "HSE06", "program": "VASP 6.6.1", "values": {"volume": 14.75, "a": 10.414, "b": 5.843, "c": 14.478, "β": 110.36}}, {"method": "HSE06+D3", "program": "our DFT code", "values": {"volume": 14.34, "a": 10.311, "b": 5.789, "c": 14.312, "β": 109.97}, "vCPU_hours": 2.4, "longest_run": "Our DFT code, HSE06+D3 relaxation (56 atoms, 8 k-points, 5 steps): 94 s on 32 vCPUs (Intel Xeon)"}, {"method": "HSEsol", "program": "our DFT code", "values": {"volume": 14.33, "a": 10.323, "b": 5.784, "c": 14.31, "β": 110.06}, "vCPU_hours": 9.4, "longest_run": "Our DFT code, HSEsol relaxation (56 atoms, 8 k-points, 6 steps): 12 min on 32 vCPUs (AMD EPYC)"}, {"method": "PBE0", "program": "our DFT code", "values": {"volume": 14.74, "a": 10.423, "b": 5.835, "c": 14.467, "β": 110.26}, "vCPU_hours": 3.2, "longest_run": "Our DFT code, PBE0 relaxation (56 atoms, 8 k-points, 6 steps): 3.1 min on 32 vCPUs (Intel Xeon)"}, {"method": "r²SCAN0", "program": "our DFT code", "values": {"volume": 14.49, "a": 10.356, "b": 5.803, "c": 14.383, "β": 110.19}, "vCPU_hours": 3.5, "longest_run": "Our DFT code, r²SCAN0 relaxation (56 atoms, 8 k-points, 6 steps): 3.7 min on 32 vCPUs (AMD EPYC)"}, {"method": "r²SCANh", "program": "our DFT code", "values": {"volume": 14.67, "a": 10.395, "b": 5.829, "c": 14.442, "β": 110.13}, "vCPU_hours": 2.7, "longest_run": "Our DFT code, r²SCANh single point with band energies (56 atoms, 12 k-points, bands at 2 k-points): 2.0 min on 32 vCPUs (AMD EPYC)"}]}, "without_a_value": [{"methods": ["r²SCAN-L in VASP"], "why": "Our set-up doesn't run it."}, {"methods": ["OFR2 in VASP"], "why": "Our set-up doesn't run it."}]}